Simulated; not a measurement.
{"formula": "K2LiPuCl6", "space_group": "P2_1/c", "property": "magnetic ground state among collinear orders", "method": {"name": "r²SCAN+rVV10", "program": "dft", "known_error": "On compounds of Ce, Yb and the actinides in our tests, it told rightly whether a magnet has a net moment or is an antiferromagnet in 29 of 41, and gave moments to 30 of 43 that have no magnetic order."}, "notes": ["The moments are spins alone, and a site's is that within a sphere whose radius is about 0.4 of its atom's shortest bond.", "The values with spin–orbit coupling rest on a further run, with no atom moved and the spins started along c. All the others leave it out. A small change in an actinide's spin doesn't show that the coupling matters little.", "A partly filled 5f shell has several states in r²SCAN, and a calculation can end in one that is up to 0.1 eV per atom above the lowest, with another gap and another ranking of the magnetic orders.", "The moments on plutonium are the spins alone, without the orbital moment, which opposes the spin and is usually as large or larger. The real moments on plutonium, and their order, may be quite different, or they may vanish. With five 5f electrons plutonium's real moment is about 1 μB at most, and with six it is zero, so a larger spin here doesn't mean a larger real moment.", "r²SCAN puts the filled 5f levels of plutonium too high and the empty ones too low, so the real gap may be much wider than r²SCAN's, as it was by 1.5 to 2 eV in our tests of three dioxides.", "With spin–orbit coupling a gap in r²SCAN+rVV10 is usually too narrow, so it needn't be nearer the real one than the gap without."], "caution": "Some of these results are doubtful; see the notes after them.", "structure": {"cell": {"a": 7.033, "b": 7.42, "c": 12.304, "beta": 124.24}, "sites": [["K", "4e", 0.2255, 0.0711, 0.7487], ["Li", "2a", 0, 0, 0], ["Pu", "2d", 0.5, 0, 0.5], ["Cl", "4e", 0.1405, 0.2033, 0.4514], ["Cl", "4e", 0.2558, 0.6946, 0.4553], ["Cl", "4e", 0.3302, 0.0208, 0.2398]], "relaxed_in": "r²SCAN+rVV10", "starting_structure": "a calculated one from the Alexandria database"}, "values": {"magnetic_order": "ferromagnetic", "kind_of_order_is_decided_in_this_method": false, "net_moment_μB_per_formula_unit": 5.0, "magnetisation_T": 0.22, "site_moments_μB": {"Pu": 4.7}, "with_spin_orbit": {"sizes_of_spin_moments_μB": {"Pu": 4.53}, "net_spin_moment_μB_per_formula_unit": 4.85}, "without_it_on_the_same_k_points": {"sizes_of_spin_moments_μB": {"Pu": 4.7}, "net_spin_moment_μB_per_formula_unit": 5.0}}, "ground_state": {"method": "r²SCAN+rVV10", "program": "dft", "energy_above_hull_meV_per_atom": 42}, "notes_on_the_results": {"notes": ["By their coarse meshes of k-points, the list's energies can be several meV off.", "The magnetic order is undecided, since the lowest states are too close to rank with confidence. One of them has opposed spins and no net moment, and the values are for another.", "This is the lowest state found from eight collinear starts. The list's distances and energies, per Pu, are from rougher runs with fewer k-points, on the structure relaxed from parallel spins. With the full k-points, and relaxed only where that promised a gain, the best other state lies 0.1 meV per Pu higher. The list leaves out further states, from −7.3 up."]}}